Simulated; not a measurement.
{"formula": "NiSb(PO4)2", "space_group": "P2_1/m", "property": "Mössbauer parameters", "of": {"nucleus": "121Sb"}, "method": {"name": "r²SCAN", "program": "dft", "known_error": "In our tests its isomer shifts missed 16 measured ones by 0.5 mm/s on average, and its quadrupole couplings missed 83 measured ones of various elements, three of them Sb's, by 10% in the median."}, "notes": ["The parameters are for atoms at rest. Velocities are for the γ ray of 37.13 keV. They are calculated without the U, on the structure and in the magnetic order that r²SCAN+U gave. The coupling is eQVzz, for the ground level's tabulated quadrupole moment Q of −543 mb (Stone, IAEA, INDC(NDS)-0833, 2021).", "The hyperfine field rests on the calculated magnetic order, leaves out its orbital and dipolar parts, and isn't given as a value. At Sb in Pd₂MnSb it was 15% too large (Phys. Rev. C 13, OSTI 7362589).", "The isomer shift is against InSb, from the density at the nucleus by a straight line that is fitted to the measured shifts of 16 sites. In our tests that line put InSb itself at +0.47 mm/s, and not at zero. How well it ranks similar crystals hasn't been tested.", "Spin–orbit coupling is left out, which can move the gradients at and beside Sb. In our tests it moved some heavy elements' by next to nothing, and Bi's in Bi₂Se₃ by over half.", "The gradients are those of the magnetic state, whose order, uneven filling of the orbitals or slight distortion can give a site a gradient or an asymmetry that the structure's symmetry forbids.", "The remaining notes are on the crystal's structure and ground state.", "In our tests on oxides of divalent Mn or Ni, the gap in r²SCAN with a U was mostly too narrow, by up to 1.8 eV.", "r²SCAN+U can choose the wrong magnetic order, or give one to a crystal that really has none."], "caution": "The crystal's structure or ground state is in some doubt; see the notes after the results.", "structure": {"cell": {"a": 4.794, "b": 6.113, "c": 9.815, "beta": 93.14}, "sites": [["Ni", "2e", 0.0892, 0.25, 0.2261], ["Sb", "2e", 0.4214, 0.25, 0.714], ["P", "2e", 0.6506, 0.25, 0.4112], ["P", "2e", 0.8763, 0.25, 0.9106], ["O", "2e", 0.1883, 0.25, 0.882], ["O", "2e", 0.3372, 0.25, 0.392], ["O", "2e", 0.7348, 0.25, 0.5646], ["O", "2e", 0.8418, 0.25, 0.0607], ["O", "4f", 0.282, 0.5552, 0.1668], ["O", "4f", 0.209, 0.5553, 0.6627]], "relaxed_in": "r²SCAN+U (U = 2.4 eV on Ni)", "starting_structure": "a calculated one from the Materials Project"}, "values": {"sites": {"Sb": {"isomer_shift_mm_per_s": -2.87, "quadrupole_coupling_mm_per_s": 2.08, "Vzz_1e21_V_per_m2": -4.74, "asymmetry": 0.08, "Vzz_axis": "at 21° to its shortest bond (to O)", "contact_hyperfine_field_T": null}}}, "ground_state": {"method": "r²SCAN+U", "program": "dft", "energy_above_hull_meV_per_atom": 118, "magnetic_order": "antiferromagnetic"}, "notes_on_the_results": {"notes": ["At Sb the calculation gives a contact hyperfine field of size 548.0 T.", "By Löwdin's projections, Sb's valence shell holds 1.49 s and 1.61 p electrons, of which the p orbital along the axis of Vzz holds 0.55 electrons, and the two across it 0.53 each on average. These counts move charge from anions to cations, so they compare only between sites with like neighbours, and to about 0.03 electron. In our tests an imbalance of under 0.2 electron followed the gradient poorly. In a few test crystals an s electron was worth about −19 mm/s of shift, and a p electron +1.", "The remaining notes are on the crystal's structure and ground state.", "In its magnetic order, a distortion strains the crystal by up to 0.2% and shifts atoms by up to 0.03 Å, which is averaged out in the structure that is given.", "The electrons with a U may settle in several states, and this is the lowest that a search found in this cell."]}, "run_times": {"this_property": ["r²SCAN single point, 3 runs (48 atoms, spin-polarised): from 62 s (18 k-points) to 2.6 min (64 k-points) on 16 vCPUs (AMD EPYC), summing to 5.0 min.", "r²SCAN single point with electric field gradients (48 atoms, 64 k-points, spin-polarised): 2.4 min on 16 vCPUs (AMD EPYC).", "Together these used 2.0 vCPU-hours."]}}